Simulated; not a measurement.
{"title": "A matched pair for the selective deposition of Ru: Ru(chd)(CO)₃, with no inhibitor, on Ru(0001) and on Ta₂O₅", "precursor": "Ru(chd)(CO)₃ [tricarbonyl(1,3-cyclohexadiene)ruthenium]", "co-reactant": "H₂ [hydrogen]", "series": ["Selective deposition: each precursor, with no inhibitor, on two surfaces. The first is bare Ru(0001), and the second is amorphous Ta₂O₅ with 4.7 OH per nm²", "Selective deposition: Ru(chd)(CO)₃ [tricarbonyl(1,3-cyclohexadiene)ruthenium], with no inhibitor, on two surfaces. The first is bare Ru(0001), and the second is each member in turn"], "method": "Plane-wave PAW DFT, on periodic slabs. Learned potentials quenched any glass and proposed the poses and paths, and r²SCAN+rVV10 refined the lowest, so it gives the structures, bond lengths and charges. The other functionals' energies are single points on those structures, with hybrids only where the slab has a gap. A lower pose or path may exist, and only a few sorts of first reaction were searched.", "known_errors": "Such calculations failed our test of whether they predict a measured selectivity. A kinetic rule, which we fixed beforehand, turned their energies into a call of growth on one surface, on the other, or with no selectivity. It was right for 22 of 50 published cases (44%), where always saying “no selectivity” is right for 25. Of the 25 selective cases it got 6 and had 3 backwards, and it called 9 of the other 25 selective. Where all the functionals agreed it was right for 19 of 38. On 24 further cases it got 11, as does that same guess. This tests the slabs, the energies and that rule together, and says nothing of any one energy's accuracy. The simpler comparisons of rates that are given here weren't tested themselves, and neither they nor the methods' agreement should be read as a forecast of whether or where a film grows. Each surface is one small, ideal patch, which is taken to stay as it is. A rate is that of the most reactive site that was found, however scarce, so a face with few such sites can seem as reactive as one with many. Steps, grain boundaries, dirt, later reactions, the precursor's decomposition in the gas and the growth of nuclei are left out, so a ratio of first steps' rates isn't a film's selectivity. This method's transition states missed our check against measurements: r²SCAN+rVV10 put 18 of 19, mostly of small molecules on silicon and metals, lower against the gas than experiments do, and was off by 0.38 eV on average (76% of their mean size, or 3.7 decades in a rate at 250 °C), and rev-vdW-DF2 by 0.30 eV (59%). A second check judged r²SCAN+rVV10's mean errors by pass marks that we fixed beforehand. Its measurements are mostly of small molecules, and its desorptions mostly of weakly bound ones, near 200 K. The 55 free-energy barriers to desorption from metals were 22% off, mostly too high, which passes, but is no better than guessing one value for all (rev-vdW-DF2 was 30% off, mostly too low, and misses). Without Au and Ag r²SCAN+rVV10's error is 32%, which would miss. The 31 on bare oxides and graphite were 18% off, which passes (rev-vdW-DF2 was 29% off, and misses). The 20 prefactors of desorption were 1.5 decades off, mostly too high, which only just passes, but is no better than guessing one value for all. The 16 free-energy barriers to a first reaction on metals were 26% off, mostly too low, which misses (rev-vdW-DF2 was 26% off, mostly too low, and misses). The 14 free-energy barriers to a layer's decomposition on metals were 51% off, mostly too high, which misses, and is no better than guessing one value for all (rev-vdW-DF2 was 50% off, and misses). The worst was four times too high, in a perfect layer that left its fragments no free site, and 3 more layers gave no value. The 10 chances that a precursor reacts at a collision were 4.2 decades off, too high in 8, which misses, and is no better than guessing one value for all (rev-vdW-DF2 was 4.0 decades off, too high in 8, and misses). About half of those references are our estimates from the dose that saturates a face, whereas the calculation is for its best site. The 12 chances that H₂ or CH₄ reacts at a collision with a metal were 1.6 decades off, too high in 12, which passes (rev-vdW-DF2 was 1.0 decades off, too high in 10, and passes). The 43 full layers' densities were 27% off, which misses. On metals the outcome was right for 42 of 43 molecules that react on heating, and 18 of 27 that leave whole, which misses. Another 5 of its slowest cases hadn't ended. No rate was checked for a precursor of Mo, Ru or Hf, on a native oxide, or for any precursor on a layer. The Ta₂O₅ slab isn't in its lowest form. The values here count from the slab as it was prepared, unless they say otherwise.", "definitions": "Energies are electronic ones, in eV, with no zero-point term. A binding energy, a top and a reaction energy count from the surface and the molecule apart, and are negative where they lie lower. A reaction's top is its highest saddle, or what stands in for one, and its products may lie higher still. Its barrier is that top above the whole molecule's bound state, as it's given. No barrier was searched between that state and the gas or a path's start, so the desorption barrier is taken as the binding's size. A reaction's values are those of the site where its path was followed, and its product may lie lower at another. A table of the fastest reaction's rates takes each method's own fastest at each temperature. A star marks what is bound to the surface, and ·H a molecule or ligand that has taken up a hydrogen.", "rates": {"about": "Rates are by transition-state theory, from each named method's energies on r²SCAN+rVV10's structures, with a value for each temperature. The spread is the range of the methods' logarithms. rev-vdW-DF2 and optB88-vdW are close kin, so their agreement shows little. Gases are ideal, with their translation, rigid rotation, symmetry number and spin. Calculated vibrations are r²SCAN+rVV10's harmonic ones, of the whole molecule and of the surface's light atoms that it engages. A small imaginary one counts as real, and any under 50 cm⁻¹ is raised to that. Estimated vibrations come from a rule of ours, which turns a gas's rigid motions into soft vibrations and is fitted to calculated ones, so their prefactors are only typical ones. On 919 calculated states, most of them outside that fit, it misses the free energy's thermal part by 12% on average (about 13-fold in a rate at 280 °C), and by far more with bulky ligands, so it's shifted to match a like calculated state where there is one. Every site is taken to cover 0.2 nm², to match the calculated one, to ignore its neighbours and to trap each molecule that strikes it while it's empty. Desorption follows from that by detailed balance. “At once” marks a constant over kT/h, about 10¹³ s⁻¹, where this theory fails and no spread is given. A reaction's rate is how fast an unreacted site is converted for good, if that were its only reaction. A product can fall back until its by-product leaves, or until a further step uses it up, which is assumed to take a second. Only the time that a site spends unreacted is counted, so a rate can exceed that step's. An H atom that splits off an arriving molecule on a metal is assumed not to return. The rate includes the wait for a molecule, so it can't exceed the collisions, and methods that all reach that limit may still differ on the barrier. Tunnelling, other conformers and a weakly bound molecule's free gliding are left out, so the spread isn't the whole error. These are single steps on an ideal face, and not rates of growth.", "celsius": [150, 250, 350], "pressures_Pa": {"precursor": 10, "co-reactant": 100}}, "surfaces": {"Ru(0001)": {"is": "bare Ru(0001)", "work_function_eV": {"r²SCAN+rVV10": 5.15}}, "Ta₂O₅": {"is": "amorphous Ta₂O₅ with 4.7 OH per nm²", "note": "This is one patch of 1.3 nm² of one glass, whose sites differ from each other and from other patches'.", "slab's_band_edges_from_the_vacuum_eV": {"r²SCAN+rVV10": {"highest_filled": -6.63, "lowest_empty": -2.87}, "HSE06-D3(BJ)": {"highest_filled": -7.41, "lowest_empty": -2.54}}}}, "precursor_on_the_clean_surfaces": {"Ru(0001)": {"cell": "1.01 nm², 64 atoms before the gas, 3×3 k-points and 540 eV", "whole_molecule": {"held_by": "9 bonds between its C and the face's Ru, 3 bonds between its O and the face's Ru and 3 bonds between its Ru and the face's Ru", "shortest_distances_Å": {"its C to the face's Ru": 2.13, "its O to the face's Ru": 2.13, "its Ru to the face's Ru": 2.76}, "its_most_stretched_bond": "C–O, by 9%", "bader_charge_of_the_bound_molecule_e": -1.49, "binding_energy_eV": {"r²SCAN+rVV10": -4.23, "rev-vdW-DF2": -3.58, "optB88-vdW": -3.28, "spread": "0.95 eV (22%)"}, "vibrations": "calculated", "desorption": {"log10_prefactor_per_second_at_250_C": 20.9, "log10_rate_constant_per_second": {"r²SCAN+rVV10": [-29.4, -19.8, -13.3], "rev-vdW-DF2": [-21.7, -13.5, -8.0], "optB88-vdW": [-18.2, -10.7, -5.6], "spread": [11.2, 9.1, 7.7]}}}, "fastest_reaction_by_r²SCAN+rVV10_at_250_C": {"equation": "Ru(chd)(CO)₃ → Ru(chd)(CO)₂* + CO*", "doubts": ["Some of these results are doubtful; see the notes after them."], "sort": "scission of its Ru–CO bond", "lengths_at_its_top_Å": {"Ru–C, parting": 2.95}, "bader_charge_of_the_gas's_atoms_at_its_end_e": -1.12, "barrier_eV": {"r²SCAN+rVV10": 0.16, "rev-vdW-DF2": 0.14, "optB88-vdW": 0.06, "spread": "0.10 eV (62%)"}, "reaction_energy_eV": {"r²SCAN+rVV10": -4.79, "rev-vdW-DF2": -4.15, "optB88-vdW": -3.99, "spread": "0.80 eV (17%)"}, "vibrations": "calculated", "log10_prefactor_per_second_at_250_C": 13.0, "notes_on_the_results": {"doubts": ["Its reaction energy is that of a lower form of the product, to which no way was calculated."]}}, "log10_rate_of_the_fastest_reaction_per_site_per_second": {"r²SCAN+rVV10": [4.2, 4.1, 4.1], "rev-vdW-DF2": [4.2, 4.1, 4.1], "optB88-vdW": [4.2, 4.2, 4.1], "spread": [0.0, 0.1, 0.0]}, "other_reactions": [{"equation": "Ru(chd)(CO)₃ → C₉H₇O₃Ru* + H*, by C–H scission", "doubts": ["Some of these results are doubtful; see the notes after them."], "r²SCAN+rVV10": {"reaction_energy_eV": -3.67}, "notes_on_the_results": {"doubts": ["Another proposed path, which might be lower, came to nothing in DFT."]}}]}, "Ta₂O₅": {"cell": "1.27 nm², 102 atoms before the gas, 1×1 k-points and 540 eV", "whole_molecule": {"held_by": "1 hydrogen bond between its O and the face's H", "shortest_distances_Å": {"its O to the face's H": 1.99}, "bader_charge_of_the_bound_molecule_e": 0.05, "binding_energy_eV": {"r²SCAN+rVV10": -1.11, "rev-vdW-DF2": -0.94, "optB88-vdW": -1.25, "HSE06-D3(BJ)": -1.29, "ωB97M-V": -1.15, "spread": "0.35 eV (32%)"}, "vibrations": "calculated", "desorption": {"log10_prefactor_per_second_at_250_C": 18.3, "log10_rate_constant_per_second": {"r²SCAN+rVV10": [6.4, 8.7, 10.2], "rev-vdW-DF2": [8.4, 10.3, 11.6], "optB88-vdW": [4.7, 7.3, 9.1], "HSE06-D3(BJ)": [4.2, 6.9, 8.7], "ωB97M-V": [5.9, 8.3, 9.9], "spread": [4.2, 3.4, 2.9]}}}, "fastest_reaction_by_r²SCAN+rVV10_at_250_C": {"equation": "Ru(chd)(CO)₃ → Ru(chd)(CO)₂* + CO", "doubts": ["Some of these results are doubtful; see the notes after them."], "sort": "loss of its CO to the gas", "lengths_at_its_top_Å": {"Ru–C, parting": 2.72, "Ru–O, forming": 2.58}, "barrier_eV": {"r²SCAN+rVV10": 1.62, "rev-vdW-DF2": 1.61, "optB88-vdW": 1.55, "HSE06-D3(BJ)": 1.66, "ωB97M-V": 1.62, "spread": "0.11 eV (7%)"}, "reaction_energy_with_the_by_product_in_the_gas_eV": {"r²SCAN+rVV10": 0.41, "rev-vdW-DF2": 0.56, "optB88-vdW": 0.26, "HSE06-D3(BJ)": 0.2, "ωB97M-V": 0.15, "spread": "0.41 eV (100%)"}, "desorption_barrier_of_the_by_product_eV": {"r²SCAN+rVV10": 0.22, "rev-vdW-DF2": 0.14, "optB88-vdW": 0.22, "HSE06-D3(BJ)": 0.17, "ωB97M-V": 0.16, "spread": "0.08 eV (36%)"}, "vibrations": "calculated", "log10_prefactor_per_second_at_250_C": 13.0, "notes_on_the_results": {"doubts": ["Another proposed path, which might be lower, came to nothing in DFT."]}}, "log10_rate_of_the_fastest_reaction_per_site_per_second": {"r²SCAN+rVV10": [-7.6, -6.8, -5.9], "rev-vdW-DF2": [-10.0, -8.4, -7.2], "optB88-vdW": [-5.6, -4.8, -4.2], "HSE06-D3(BJ)": [-6.8, -5.5, -4.8], "ωB97M-V": [-7.4, -6.5, -5.6], "spread": [4.4, 3.6, 3.0]}, "other_reactions": [{"equation": "O–H* + Ru(chd)(CO)₃ → O–Ru(CO)₃(chd·H)*", "r²SCAN+rVV10": {"reaction_energy_eV": -0.75}, "notes_on_the_results": {"doubts": ["At 250 °C its product mostly falls back."]}}]}}, "co_reactant_on_the_clean_surface": {"Ru(0001)": {"cell": "1.01 nm², 64 atoms before the gas, 3×3 k-points and 510 eV", "doubts": ["Some of these results are doubtful; see the notes after them."], "whole_molecule": {"held_by": "2 bonds between its H and the face's Ru", "shortest_distances_Å": {"its H to the face's Ru": 1.7}, "its_most_stretched_bond": "H–H, by 28%", "bader_charge_of_the_bound_molecule_e": -0.07, "binding_energy_eV": {"r²SCAN+rVV10": -0.68, "rev-vdW-DF2": -0.51, "optB88-vdW": -0.43, "spread": "0.25 eV (37%)"}, "vibrations": "calculated", "desorption": {"log10_prefactor_per_second_at_250_C": 14.7, "log10_rate_constant_per_second": {"r²SCAN+rVV10": [7.1, 8.5, 9.5], "rev-vdW-DF2": [9.1, 10.2, 10.9], "optB88-vdW": [10.1, 11.0, 11.6], "spread": [3.0, 2.5, 2.1]}}}, "fastest_reaction_by_r²SCAN+rVV10_at_250_C": {"equation": "H₂ → H* + H*", "doubts": ["Some of these results are doubtful; see the notes after them."], "sort": "scission of its H–H bond", "lengths_at_its_top_Å": {"H–H, parting": 1.17}, "bader_charge_of_the_gas's_atoms_at_its_end_e": -0.56, "barrier_eV": {"r²SCAN+rVV10": 0.02, "rev-vdW-DF2": 0.03, "optB88-vdW": 0.04, "spread": "0.02 eV"}, "top_eV": {"r²SCAN+rVV10": -0.66, "rev-vdW-DF2": -0.48, "optB88-vdW": -0.38, "spread": "0.28 eV (42%)"}, "reaction_energy_eV": {"r²SCAN+rVV10": -1.38, "rev-vdW-DF2": -1.17, "optB88-vdW": -1.04, "spread": "0.34 eV (25%)"}, "vibrations": "calculated", "notes_on_the_results": {"doubts": ["By r²SCAN+rVV10 at 250 °C its H could return within a second, so its rate holds only if that H is carried off."]}}, "log10_rate_of_the_fastest_reaction_per_site_per_second": {"r²SCAN+rVV10": [6.3, 6.2, 6.2], "rev-vdW-DF2": [6.3, 6.2, 6.2], "optB88-vdW": [6.3, 6.2, 6.2], "spread": [0.0, 0.0, 0.0]}, "notes_on_the_results": {"doubts": ["The bound molecule has a bond far longer than in the gas (H–H, by 28%), so it's only loosely called whole."]}}}, "co_reactant_on_what_the_precursor_leaves_at_250_C": {"Ta₂O₅": {"the_fragment": "It's the product of Ru(chd)(CO)₃ → Ru(chd)(CO)₂* + CO. The fragment is taken as given. By r²SCAN+rVV10 at 250 °C and 10 Pa it forms at 10^-6.8 s⁻¹ for each site. That first reaction has doubts of its own. An atom that is called the face's may be the fragment's.", "cell": "1.27 nm², 121 atoms before the gas, 1×1 k-points and 540 eV", "whole_molecule": {"held_by": "no bond or hydrogen bond, going by distances", "shortest_distances_Å": {"its H to the face's Ta": 3.42}, "bader_charge_of_the_bound_molecule_e": 0.0, "binding_energy_eV": {"r²SCAN+rVV10": -0.1, "rev-vdW-DF2": -0.08, "optB88-vdW": -0.11, "HSE06-D3(BJ)": -0.12, "ωB97M-V": -0.11, "spread": "0.04 eV (40%)"}, "vibrations": "calculated", "desorption": {"log10_prefactor_per_second_at_250_C": 12.7, "log10_rate_constant_per_second": {"r²SCAN+rVV10": [12.6, 12.6, 12.6], "rev-vdW-DF2": [12.8, 12.8, 12.7], "optB88-vdW": [12.4, 12.5, 12.5], "HSE06-D3(BJ)": [12.3, 12.4, 12.5], "ωB97M-V": [12.5, 12.5, 12.5], "spread": [0.5, 0.4, 0.2]}}}, "fastest_reaction_by_r²SCAN+rVV10_at_250_C": {"equation": "Ru(chd)(CO)₂* + H₂ → Ru(chd)(CO)₂(H₂), which leaves the face", "doubts": ["Some of these results are doubtful; see the notes after them."], "sort": "displacement of the whole fragment from the face", "lengths_at_its_top_Å": {"Ru–O, parting": 3.02, "Ru–H, forming": 2.9}, "barrier_eV": {"r²SCAN+rVV10": 0.6, "rev-vdW-DF2": 0.55, "optB88-vdW": 0.54, "HSE06-D3(BJ)": 0.59, "ωB97M-V": 0.62, "spread": "0.08 eV (13%)"}, "top_eV": {"r²SCAN+rVV10": 0.5, "rev-vdW-DF2": 0.47, "optB88-vdW": 0.43, "HSE06-D3(BJ)": 0.47, "ωB97M-V": 0.51, "spread": "0.08 eV (16%)"}, "reaction_energy_with_the_by_product_in_the_gas_eV": {"r²SCAN+rVV10": 0.8, "rev-vdW-DF2": 0.66, "optB88-vdW": 0.96, "HSE06-D3(BJ)": 0.87, "ωB97M-V": 0.7, "spread": "0.30 eV (37%)"}, "desorption_barrier_of_the_by_product_eV": {"r²SCAN+rVV10": 0.98, "rev-vdW-DF2": 0.82, "optB88-vdW": 1.09, "HSE06-D3(BJ)": 1.17, "ωB97M-V": 1.0, "spread": "0.35 eV (36%)"}, "vibrations": "calculated", "log10_prefactor_per_second_at_250_C": 12.2, "notes_on_the_results": {"doubts": ["Its saddle is very loose, or another motion's."]}}, "log10_rate_of_the_fastest_reaction_per_site_per_second": {"r²SCAN+rVV10": [-1.2, 0.1, 1.0], "rev-vdW-DF2": [-0.7, 0.4, 1.3], "optB88-vdW": [-2.1, 0.0, 1.2], "HSE06-D3(BJ)": [-1.2, 0.3, 1.2], "ωB97M-V": [-1.2, 0.1, 1.0], "spread": [1.4, 0.4, 0.3]}, "other_reactions": [{"equation": "Ru(chd)(CO)₂* + H₂ → RuH(CO)₂(chd·H)*, and then RuC₈H₁₀O₂ leaves to the gas", "doubts": ["Its top is the highest structure on the lowest way through all that DFT's search calculated, and may be no true saddle.", "Some of these results are doubtful; see the notes after them."], "r²SCAN+rVV10": {"top_eV": 0.5, "reaction_energy_with_the_by_product_in_the_gas_eV": 0.68}, "notes_on_the_results": {"doubts": ["A stretch of that way, between two like minima, has no located saddle, and a higher one may lie there.", "Its by-product was taken away and the rest relaxed. A short scan of any bond that held it met nothing harder than the reaction itself, but no saddle was searched for, so the rate is an upper limit."]}}, {"equation": "Ru(chd)(CO)₂* + H₂ → Ru(chd)(CO)(H₂)* + CO", "r²SCAN+rVV10": {"top_eV": 1.67, "reaction_energy_with_the_by_product_in_the_gas_eV": 1.49}}]}}, "comparison": {"about": "These are calculated steps on ideal slabs, and no forecast of whether or where a film grows, even where the methods agree. A rule that we built on such steps called 22 of 50 published cases of selective deposition rightly (44%), where always saying “no selectivity” gets 25. What follows comes from the same states as the rates above. The precursor's uptake is how often an empty site gains it for at least a second. Where the bound molecule stays that long, every collision is assumed to count, less any that a calculated saddle before that state turns back. Otherwise it's the collisions times the chance of its likeliest reaction that leaves its central atom there. It has a range where a product can fall back or carry that atom off, or where the whole molecule, if it ignored its neighbours, would fill most sites but leaves within a second, as the further step that uses that state up takes a second or no time. Where r²SCAN+rVV10 has a by-product leave within that second, its calculated exit is the further step, and gives no range.", "log10_of_the_precursor's_uptake_on_Ru(0001)_over_that_on_Ta₂O₅": {"rev-vdW-DF2": [14.2, 12.5, 11.3], "optB88-vdW": [9.7, 9.0, 8.4]}, "at_250_C": "By r²SCAN+rVV10, on Ru(0001) the precursor binds by 4.2 eV and stays, and is assumed to be taken up at every collision, which is an upper limit, as any barrier on its way in is left out. On Ta₂O₅ the precursor is taken up by reacting (Ru(chd)(CO)₃ → Ru(chd)(CO)₂* + CO), at about 10^-7 s⁻¹. On Ta₂O₅ that reaction may have an easier way than the one that is given, so the rate may be too low. Its calculated uptake is at least tenfold faster on Ru(0001) by all 3 methods."}}